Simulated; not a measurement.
{"formula": "YAu2Si", "space_group": "Cmcm", "property": "relaxed structure and formation energy", "method": {"name": "r²SCAN", "program": "our DFT code", "known_error": "On alloys and other crystals with few anions or none in our tests, it missed measured formation enthalpies by 0.05 eV per atom and volumes by 1.5% on average. Its competing phases and elements may have used any of our builds. Put on one zero, their energies agreed within 0.13 meV per atom in nine of ten, but about one magnetic run in fifty ended in another state."}, "notes": ["A learned potential took the relaxation's first steps, and DFT finished it. No distortion of lower symmetry was looked for, except any that an order of spins or orbitals brings, so the crystal may be unstable against one.", "The values with spin–orbit coupling rest on a further run, with no atom moved. All the others leave it out. In our tests on six compounds, our DFT code and VASP differed by 0.01 eV per atom on average in the coupling's effect on the formation energy.", "The hull is built from a list of measured and predicted phases of these elements, in the same method. Most of those were relaxed by a learned potential and then loosely by DFT, which in a few left the potential's cell as it was.", "In our tests the cohesive energies of 22 transition metals missed by 0.4 eV per atom on average, and a compound carries its elements' errors in proportion.", "The states at the Fermi level are averaged over about 0.1 eV.", "The formation energy is relative to hcp Y (ferromagnetic in r²SCAN, unlike the real metal; the moments lower that metal by about 40 meV per Y atom), fcc Au and diamond Si."], "structure": {"cell": {"a": 4.152, "b": 10.369, "c": 7.067}, "sites": [["Y", "4c", 0, 0.0665, 0.25], ["Au", "8f", 0, 0.3644, 0.0498], ["Si", "4c", 0, 0.7804, 0.25]], "relaxed_in": "r²SCAN", "before_relaxation": {"source": "a calculated one from the Alexandria database", "space_group": "Cmcm", "cell": {"a": 4.18, "b": 10.391, "c": 7.145}, "sites": [["Y", "4c", 0, 0.0663, 0.25], ["Au", "8f", 0, 0.3643, 0.0494], ["Si", "4c", 0, 0.7807, 0.25]]}}, "values": {"formation_energy_eV_per_atom": -0.708, "energy_above_hull_meV_per_atom": 45, "cohesive_energy_eV_per_atom": 4.62, "band_gap_eV": 0.0, "states_at_fermi_level_per_eV_per_atom": 0.36, "unenhanced_sommerfeld_coefficient_mJ_per_K2_per_mol_of_atoms": 0.84, "density_g_per_cm3": 11.15, "volume_Å3_per_atom": 19.02, "magnetic_order": "none", "formation_energy_with_spin_orbit_eV_per_atom": -0.734, "band_gap_with_spin_orbit_eV": 0.0, "states_at_fermi_level_with_spin_orbit_per_eV_per_atom": 0.35, "dimensions_of_bonding": 3, "is_polar": false, "nearest_neighbours_Å": {"Au–Si": 2.6, "Y–Si": 2.97}, "neighbours": {"Y": "3 Si (1 at 2.97 and 2 at 3.04 Å) and 10 Au (4 at 3.05, 4 at 3.27 and 2 at 3.40 Å)", "Au": "3 Si (1 at 2.60 and 2 at 2.66 Å), 4 Au (1 at 2.83, 1 at 2.90 and 2 at 3.23 Å) and 5 Y (2 at 3.05, 2 at 3.27 and 1 at 3.40 Å)", "Si": "6 Au (2 at 2.60 and 4 at 2.66 Å) and 3 Y (1 at 2.97 and 2 at 3.04 Å)"}, "shortest_distances_of_other_pairs_Å": {"Y–Y": 3.79}, "lowest_mixture_of_other_formulas": [{"formula": "Y3Au4Si4", "space_group": "Immm", "share_of_atoms": 0.55, "formation_energy_eV_per_atom": -0.793, "structure_is_from": "OQMD"}, {"formula": "YAu3", "space_group": "Pmmn", "share_of_atoms": 0.267, "formation_energy_eV_per_atom": -0.759, "structure_is_from": "the Materials Project"}, {"formula": "Y2Au6Si3", "space_group": "P-62m", "share_of_atoms": 0.183, "formation_energy_eV_per_atom": -0.58, "structure_is_from": "Alexandria"}], "energy_above_that_mixture_meV_per_atom": 37}, "notes_on_the_results": {"notes": ["The crystal lies 45 meV per atom above another structure of this formula, one built by analogy with a form of RbAu₂Si, in space group Pnma. That structure has a formation energy of −0.753 eV per atom and 19.0 Å³ per atom, and is listed with 16 atoms in its primitive cell. On its own mesh of k-points, that structure's gap is zero in r²SCAN.", "The relaxed crystal is itself among the listed phases, one from Alexandria.", "No lower state came from starting with parallel spins."]}, "run_times": {"relaxation_and_ground_state": ["The learned potential PET-MAD, first guess at the structure, which DFT may not use (8 atoms): 11 s on 4 vCPUs (AMD EPYC).", "Our DFT code, r²SCAN single point, 5 runs (8 atoms): from 9 s (240 k-points, light settings) to 22 s (576 k-points) on 4 vCPUs (AMD EPYC), summing to 73 s.", "Our DFT code, r²SCAN relaxation, 2 runs (8 atoms, 4 steps): 8 s (240 k-points) and 14 s (576 k-points) on 16 vCPUs (AMD EPYC).", "Our DFT code, r²SCAN single point with band energies (8 atoms, 288 k-points, bands at 244 k-points): 12 s on 16 vCPUs (AMD EPYC).", "Our DFT code, r²SCAN single point with density of states (8 atoms, 108 k-points, 864-point k-mesh for the density of states): 23 s on 4 vCPUs (AMD EPYC).", "Our DFT code, r²SCAN+SOC single point with density of states (8 atoms, 108 k-points, 864-point k-mesh for the density of states): 19 s on 16 vCPUs (AMD EPYC).", "Together these used 21 vCPU-minutes."]}}